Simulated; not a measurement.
{"formula": "HfZrSi", "space_group": "Ima2", "property": "plasma frequency and Fermi velocity", "method": {"name": "r²SCAN", "program": "The DFT code and BoltzTraP2 26.3.1", "known_error": "In our tests on 28 metals, its plasma frequencies missed the measured ones by 13% in the median and were mostly too high, most of all in the magnets Fe and FeSn, at 1.7 and 2.6 times the measured."}, "notes": ["BoltzTraP2 interpolated the bands from 749 irreducible k-points. The sums over the Fermi surface are at 300 K, without spin–orbit coupling. The plasma frequency is Drude's, unscreened. All electrons are taken to have one mean free path λ, which isn't calculated. Correlations that make electrons heavier are left out."], "values": {"plasma_frequency_eV": 3.42, "rms_fermi_velocity_1e5_m_per_s": 4.48, "resistivity_times_mean_free_path_1e-16_ohm_m2": 20.1, "lowest_plasma_frequency_eV": 2.75, "highest_plasma_frequency_eV": 4.46, "resistivity_times_mean_free_path_along_best_axis_1e-16_ohm_m2": 12.2, "resistivity_times_mean_free_path_along_worst_axis_1e-16_ohm_m2": 29.9}, "structure": {"cell": {"a": 5.23, "b": 6.597, "c": 6.597}, "sites": [["Hf", "4b", 0.25, 0.1571, 0], ["Zr", "4b", 0.25, 0.6572, 0.1857], ["Si", "4a", 0, 0, 0.342]], "relaxed_in": "r²SCAN", "starting_structure": "a calculated one from the Open Quantum Materials Database"}, "ground_state": {"method": "r²SCAN", "program": "dft", "energy_above_hull_meV_per_atom": 4, "magnetic_order": "none"}, "notes_on_the_results": {"notes": ["The plasma frequency is 4.46 eV along a, 2.76 along b and 2.75 along c, with a root mean square of 3.42. On their own k-mesh, these sums have 0.42 states per eV and atom at the Fermi level.", "The resistivity times λ is 12.2 × 10⁻¹⁶ Ω m² along a, 29.8 along b and 29.9 along c, with a harmonic mean of 20.1."]}, "run_times": {"this_property": ["r²SCAN single point with band energies (6 atoms, 360 k-points, bands at 115 k-points): 34 s on 4 vCPUs (Intel Xeon).", "r²SCAN single point with band energies, 4 runs (6 atoms, 360 k-points): from 12 s (bands at 317 k-points) to 30 s (bands at 749 k-points) on 16 vCPUs (Intel Xeon), summing to 71 s.", "BoltzTraP2, band interpolation and Boltzmann transport, 3 runs (6 atoms, 5 bands): from 4 s (115 irreducible k-points) to 4 s (749 irreducible k-points) on 4 vCPUs (AMD EPYC), summing to 12 s.", "Together these used 22 vCPU-minutes."]}}